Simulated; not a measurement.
{"formula": "TlCoMnSe3", "space_group": "P2_1/m", "property": "plasma frequency and Fermi velocity", "method": {"name": "r²SCAN", "program": "The DFT code and BoltzTraP2 26.3.1", "known_error": "In our tests on 28 metals, its plasma frequencies missed the measured ones by 13% in the median and were mostly too high, most of all in the magnets Fe and FeSn, at 1.7 and 2.6 times the measured."}, "notes": ["BoltzTraP2 interpolated the bands from 504 irreducible k-points. The sums over the Fermi surface are at 300 K, without spin–orbit coupling. The plasma frequency is Drude's, unscreened. All electrons are taken to have one mean free path λ, which isn't calculated. Correlations that make electrons heavier are left out.", "These are the figures of the magnetic order that is given, and can change much with that order.", "The remaining notes are on the crystal's structure and ground state.", "r²SCAN can give a metal moments that are too large, or that the real one lacks, and can choose the wrong order."], "caution": "Some of these results are doubtful; see the notes after them.", "structure": {"cell": {"a": 7.54, "b": 3.699, "c": 11.284, "beta": 106.19}, "sites": [["Tl", "2e", -0.0141, 0.25, 0.1985], ["Co", "2e", 0.493, 0.25, 0.9013], ["Mn", "2e", 0.5201, 0.25, 0.3748], ["Se", "2e", 0.3054, 0.25, 0.6929], ["Se", "2e", 0.2984, 0.25, 0.0377], ["Se", "2e", 0.6992, 0.25, 0.6107]], "relaxed_in": "r²SCAN", "starting_structure": "a calculated one from the Alexandria database"}, "values": {"plasma_frequency_eV": 0.39, "rms_fermi_velocity_1e5_m_per_s": 1.18, "resistivity_times_mean_free_path_1e-16_ohm_m2": 433, "lowest_plasma_frequency_eV": 0.19, "highest_plasma_frequency_eV": 0.57, "resistivity_times_mean_free_path_along_best_axis_1e-16_ohm_m2": 225, "resistivity_times_mean_free_path_along_worst_axis_1e-16_ohm_m2": null}, "ground_state": {"method": "r²SCAN", "program": "dft", "energy_above_hull_meV_per_atom": 46, "magnetic_order": "antiferromagnetic"}, "notes_on_the_results": {"notes": ["The plasma frequency is 0.57 eV along b, 0.31 at 13° from a and 0.19 at 13° from the normal to the ab plane, with a root mean square of 0.39. On their own k-mesh, these sums have 0.11 states per eV and atom at the Fermi level.", "The resistivity times λ is 225 × 10⁻¹⁶ Ω m² along b, 605 at 19° from a and 1200 at 19° from the normal to the ab plane, with a harmonic mean of 433. A product of over 999 isn't given as a value, since it is only rough, and the k-mesh's noise can make it far too low.", "A plasma frequency under 0.2 eV may be mostly the k-mesh's noise.", "In this method it has few carriers, whose number rests on a slight overlap of the bands, so these figures are only rough.", "The remaining notes are on the crystal's structure and ground state.", "The crystal's relaxation moved far from the starting structure.", "The ground state's bands, in r²SCAN, touch or overlap only slightly, and that functional can close a real gap."]}, "run_times": {"this_property": ["r²SCAN single point with band energies, 5 runs (12 atoms, 378 k-points, spin-polarised): from 79 s (bands at 77 k-points) to 2.9 min (bands at 504 k-points) on 16 vCPUs (Intel Xeon), summing to 10 min.", "BoltzTraP2, band interpolation and Boltzmann transport, 3 runs (12 atoms, 6 bands): from 2 s (77 irreducible k-points) to 3 s (504 irreducible k-points) on 4 vCPUs (AMD EPYC), summing to 8 s.", "Together these used 2.8 vCPU-hours."]}}